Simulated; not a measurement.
{"step": "Rh(C2H4)2(acac)* → Rh(C2H4)2* + acac*", "covered_by": "Zn*, 25 in the cell, or 15.9 a nm²", "abbreviations": {"acac": "acetylacetonate, C5H7O2"}, "face": "Rh(111)", "about": "Part of a network of reactions for the thermal atomic layer deposition of Rh on itself. The slab was cut from the crystal at rev-vdW-DF2's lattice (a = 3.811 Å), and is 6.6 Å thick, with its lowest 50% of atoms held. In rev-vdW-DF2's tests of this slab with Cl, CO and an adatom, a finer k-mesh than the energies' moved an energy of adsorption by up to 0.01 eV (0.6%), a wider cell (where the site was the same) by 0.04 eV (2.1%), and more held layers by 0.06 eV (3.0%), where the percentages are of those energies' mean size. The clean slab has no moment in rev-vdW-DF2, but r²SCAN+rVV10 has a magnetic state that is 3 meV an atom lower, which isn't used.", "method": "Plane-wave PAW DFT in our DFT code. rev-vdW-DF2 made the structures and vibrations, from starts that learned potentials proposed, and r²SCAN+rVV10, optB88-vdW and RPBE are single points on those structures. optB88-vdW is close kin to rev-vdW-DF2, so their agreement shows little. RPBE has no dispersion, so it binds large fragments too weakly, to the slab and to each other. A star marks what is adsorbed. Energies are electronic, with no zero-point energy unless they say so. PET-MAD ran with D3 dispersion. The slab is Rh100, with its lowest 50 atoms held, in a cell of 1.57 nm² by 27.5 Å, with a dipole correction. Its k-mesh is 2×2 shifted for structures and 3×3 for energies, which are extrapolated from a Gaussian smearing of 0.2 eV. Each energy had a search for lower electronic states. rev-vdW-DF2's also tested for a magnet, and the other methods have spin only where it found one. In a bond or a structure the slab's atoms are marked (s) and the layer's (l), and z is from the slab's highest atom under the layer alone. Atoms count as bonded within 1.22 times the sum of their covalent radii plus 0.1 Å, and hollows of different stacking aren't told apart. Wavenumbers are with the slab held still, so by the reduced mass the stretch of a bond to one of its atoms is too low, by up to about half where that atom is much the lighter. The layer is held still too, so the stretch of a heavy atom's bond to one of its light atoms can be several times too low. The layer serves as the surface. Its atoms stay near their places in the lowest arrangement found in which all touch the slab, and none of the slab's moves by over about 1.8 Å. Each energy is taken against that layer alone. Whatever the equation names is added to the whole layer. Whether such a layer would form, or last at a process's temperature, isn't tested here. Each reactant and product is at its lowest found, in a cell of its own with the whole layer.", "the_layer_alone_in_rev-vdW-DF2": {"copies_by_their_bonds": {"Zn to 3 Rh": 25}, "contacts_of_bonding_length_between_copies": {"Zn–Zn": 75}}, "search": "The learned potential PET-MAD began 32 scans, and refined the lowest. DFT tried 2 of its lowest paths, and a lower one may exist. Moves between sites are taken to be faster than the step.", "known_errors": ["Against 15 barriers of small molecules on Ru, Rh, Ir and NiAl, derived from measurements (three are those of functionals that match molecular beams, one of them RPBE), the mean absolute error was 0.41 eV (46% of the mean size) in rev-vdW-DF2, 0.50 (55%) in r²SCAN+rVV10, 0.35 (39%) in optB88-vdW and 0.16 (18%) in RPBE. On average rev-vdW-DF2 put the 7 from the gas 0.56 eV (77%) too low, the 5 splittings on the surface 0.29 eV (31%) too low and the 3 recombinations 0.28 eV (22%) too high. In rev-vdW-DF2, 29 differences between them of over 0.2 eV (0.87 on average) were 58% off, and 86% had the right sign. So rev-vdW-DF2 missed our pass mark (0.2 eV and 25%, with differences under 50% off and 85% right in sign). RPBE met it. Trends between faces are barely tested. No measured case had a halogen, a precursor or a large ligand, or was on Mo or a silicide.", "In all 26 whole reactions that were checked against tabulated enthalpies (of metal halides, carbonyls and RuO₄), all four methods put the way from the gaseous precursor to the film too far uphill, by a mean 1.6 to 1.9 eV a molecule (47% to 57% of the mean size). Their spread doesn't show this error, and how it's shared among the steps is unknown.", "That check is of clean faces. Among spectators only two values were checked, water's binding among O on Ru and CO's barrier to burning among O on Rh (with 0.44 of a layer, against the measured 0.5), and the mean absolute error was 0.18 eV (20% of the mean size) in rev-vdW-DF2, 0.33 (37%) in r²SCAN+rVV10, 0.18 (21%) in optB88-vdW and 0.27 (30%) in RPBE. These are too few for a pass.", "A lower arrangement may exist. A fragment that is no step's reactant has seldom had such a start.", "Of 161 random states and tops on covered faces, a search twice as long from another seed found one lower by over 0.1 eV for 29 (18%), by 1.12 eV at most, and only a higher one for 25. It found one for 1 of the 2 that had none.", "In 14 random cases with no spin in the narrower cells, VASP's r²SCAN+rVV10 gave the saddles' heights over their two ends within 0.008 eV of this program's on average (1.0% of their mean size), and 0.04 eV at worst."], "outcome": "The top is a saddle that was converged on DFT's forces, with a negative curvature along its mode. DFT relaxations from its two sides gave the structures before and after it. Those could stop at 0.05 eV/Å, so either may be a shelf and no true minimum. It's the highest point of a path of several stages, not all of which DFT followed. The reactants are still whole on both sides of this saddle, so it only changes how they're bound. ", "top_above_the_reactants_eV": {"covered": {"r²SCAN+rVV10": 0.43, "optB88-vdW": 0.7, "RPBE": 1.81}, "clean": {"rev-vdW-DF2": 0.45, "r²SCAN+rVV10": 0.56, "optB88-vdW": 0.45, "RPBE": 0.38}}, "top_above_the_free_molecule_eV": {"covered": {"r²SCAN+rVV10": -0.58, "optB88-vdW": -0.32, "RPBE": 2.28, "signs": "differ, but only by RPBE's"}, "clean": {"rev-vdW-DF2": -2.02, "r²SCAN+rVV10": -2.56, "optB88-vdW": -2.03, "RPBE": 0.85}}, "rise_of_the_top_from_the_clean_face_eV": {"r²SCAN+rVV10": 1.98, "optB88-vdW": 1.71, "RPBE": 1.43, "signs": "agree"}, "rates": {"about": "By transition-state theory, at kT/h over the highest in free energy of the top and the two sides, with no tunnelling, diffusion or count of equivalent paths. Where two fragments meet, a constant is per site, and is to be multiplied by both coverages. The adsorbate's atoms vibrate harmonically on a rigid slab, with imaginary modes and those under 50 cm⁻¹ raised to that, which understates the entropy of what is loosely bound. They leave out the layer's own vibrations and the entropy of its arrangements. The products apart have no energy here, so no rise to them is counted.", "°C": [200, 300, 400], "forward": {"rev-vdW-DF2_zero_point_change_to_the_top_eV": -0.11, "rev-vdW-DF2_prefactor_over_the_top_at_300_°C_per_s": "6.1e+11", "log10_rate_constant_per_s": {"rev-vdW-DF2": [5.9, 6.9, 7.7], "r²SCAN+rVV10": [8.3, 9.0, 9.5], "optB88-vdW": [5.4, 6.5, 7.4], "RPBE": [-6.5, -3.2, -1.0], "range": [14.8, 12.2, 10.5], "range_without_RPBE": [2.9, 2.5, 2.1]}}, "from_the_gas": {"about": "Of an ideal gas that is trapped at every collision, and then either leaves or takes this step, on 15 sites a nm².", "collisions_per_site_and_s_at_10_Pa": [5000.0, 4600.0, 4200.0], "log10_chance_per_collision": {"rev-vdW-DF2": [-4.2, -4.4, -4.6], "r²SCAN+rVV10": [-0.1, -0.7, -1.3], "optB88-vdW": [-2.3, -2.8, -3.2], "RPBE": [-30.0, -25.7, -22.7], "range": [29.9, 25.0, 21.4], "range_without_RPBE": [4.1, 3.7, 3.3]}}}, "in_rev-vdW-DF2": {"apart": {"Rh(C2H4)2(acac)*": "no bond to the slab"}, "along_the_path": {"before": {"eV_against_the_top_on_the_structures_mesh": -0.07, "parting_Rh1–O19_Å": 2.18, "bonded": "Rh to 3 Zn; C to 1 Zn; O to 2 Zn; O to 1 Zn"}, "top": {"eV_against_the_top_on_the_structures_mesh": 0.0, "parting_Rh1–O19_Å": 2.23, "bonded": "Rh to 3 Zn; O to 2 Zn; O to 1 Zn"}, "after": {"eV_against_the_top_on_the_structures_mesh": -0.27, "parting_Rh1–O19_Å": 2.18, "bonded": "Rh to 3 Zn; O to 1 Zn (×2)"}}, "at_the_top": {"bonds_to_the_slab_Å": {"Rh1–Zn(l)": [2.68, 2.77, 2.81], "O19–Zn(l)": [2.16, 2.23], "O27–Zn(l)": [2.19]}, "own_bonds_Å": {"Rh1–C2": 2.16, "Rh1–C5": 2.17, "C2–C5": 1.4, "Rh1–C8": 2.17, "Rh1–C11": 2.15, "C8–C11": 1.41, "C14–C18": 1.51, "Rh1–O19": 2.23, "C18–O19": 1.37, "C18–C20": 1.42, "C20–C22": 1.4, "C22–C23": 1.5, "C22–O27": 1.33}, "bader_charge_e": -0.98, "bader_charges_e": {"Rh1": 0.36, "C2": -0.09, "C5": -0.08, "C8": -0.09, "C11": -0.1, "C14": 0.02, "C18": 0.44, "O19": -1.11, "C20": -0.06, "C22": 0.57, "C23": 0.02, "O27": -1.14}, "work_function_eV": {"the_layer_alone": 4.65, "with_it": 3.98}, "wavenumbers_cm-1": "97i 48 53 67 70 81 90 111 139 147 150 152 167 186 189 210 240 253 267 290 346 353 368 384 416 432 449 486 533 608 647 653 786 798 811 828 872 885 887 909 922 926 954 973 981 990 1005 1097 1171 1177 1195 1205 1221 1262 1315 1348 1352 1406 1408 1411 1420 1424 1429 1481 1484 1492 2903 2910 2956 2969 3006 3013 3015 3024 3024 3028 3076 3079 3095 3097 3115", "structure_Å": "Rh1 0.00 0.00 4.42; C2 0.03 1.94 5.37; H3 0.57 1.79 6.31; H4 0.45 2.71 4.71; C5 -1.30 1.54 5.23; H6 -1.84 1.12 6.08; H7 -1.94 2.02 4.49; C8 -1.25 -1.36 5.56; H9 -1.20 -2.34 5.08; H10 -2.26 -0.98 5.71; C11 -0.18 -0.91 6.36; H12 0.69 -1.54 6.54; H13 -0.35 -0.15 7.13; C14 1.87 -3.71 5.18; H15 2.82 -4.23 5.33; H16 1.42 -3.52 6.17; H17 1.19 -4.39 4.64; C18 2.07 -2.42 4.43; O19 0.97 -1.91 3.79; C20 3.11 -1.56 4.86; H21 3.89 -2.02 5.47; C22 3.20 -0.17 4.68; C23 4.16 0.65 5.48; H24 4.96 0.04 5.93; H25 3.61 1.17 6.29; H26 4.62 1.44 4.85; O27 2.32 0.50 3.93; Zn(l) 1.46 -0.66 2.10; Zn(l) 0.06 1.60 2.16; Zn(l) -1.33 -0.68 2.20; Zn(l) 0.08 -3.12 2.14; Zn(l) 2.89 1.69 2.18"}}, "notes": ["Rh(C2H4)2(acac)* is bound differently on the clean face (Rh to 2 Rh; C to 1 Rh (×3); O to 1 Rh (×2)), so the two faces' values are of unlike states.", "Rh(C2H4)2(acac)* is taken as it lands from the gas, with no full bond from its Rh to the slab. A form with one may be much lower, and may be the one in which it lands on another face.", "The two faces' tops are bound in unlike ways, so their difference includes a change of path.", "In RPBE the reactant lies above the free molecule at this structure, so barriers and rates from that state mean little there."], "doubts": ["Some of these results are doubtful; see the notes after them."], "notes_on_the_results": {"doubts": ["On PET-MAD 12 of 112 starts of Rh(C2H4)2(acac)* on the clean face broke up, so it may split as it lands. Its state is only the lowest that stayed whole."]}, "run_times": ["a search for a fragment's layers with the learned potential PET-MAD (133 atoms): 1,267 s on 16 vCPUs (AMD EPYC).", "anneals by molecular dynamics, and relaxations with a learned potential, and not DFT (125 atoms): 46 s on one shared H100.", "relaxations with a learned potential, and not DFT (125 atoms): 1 s on one shared H100.", "rev-vdW-DF2 relaxation of a slab in our DFT code, 2 runs (125 atoms): 81 to 326 s each on 16 vCPUs (AMD EPYC, Intel Xeon).", "rev-vdW-DF2 single point on a slab in our DFT code, with a search for lower electronic states, 2 runs (125 atoms): 76 to 1,371 s each on 16 vCPUs (AMD EPYC, Intel Xeon).", "a search for a fragment's poses with the learned potential PET-MAD (152 atoms): 2,885 s on 16 vCPUs (Intel Xeon).", "a search for a step's saddles with the learned potential PET-MAD (152 atoms): 3,364 s on 16 vCPUs (Intel Xeon).", "rev-vdW-DF2 search for a saddle and its ends in our DFT code, with the learned potential PET-MAD choosing the steps, 2 runs (152 atoms): 11,911 to 15,407 s each on 16 vCPUs (Intel Xeon).", "a run of our DFT code that needed more memory, 2 runs (125 to 152 atoms): 452 to 767 s each on 16 vCPUs (Intel Xeon).", "rev-vdW-DF2 single point on a slab in our DFT code, with a search for lower electronic states, 2 runs (125 to 152 atoms): 651 to 1,401 s each on 32 vCPUs (AMD EPYC, Intel Xeon).", "r²SCAN+rVV10 single point on a slab in our DFT code, with a search for lower electronic states, 2 runs (125 to 152 atoms): 414 to 822 s each on 16 vCPUs (AMD EPYC, Intel Xeon).", "optB88-vdW single point on a slab in our DFT code, with a search for lower electronic states, 2 runs (125 to 152 atoms): 171 to 298 s each on 16 vCPUs (Intel Xeon).", "RPBE single point on a slab in our DFT code, with a search for lower electronic states, 2 runs (125 to 152 atoms): 95 to 235 s each on 16 vCPUs (AMD EPYC, Intel Xeon).", "rev-vdW-DF2 relaxation of a held top in our DFT code, with the learned potential PET-MAD choosing the steps (152 atoms): 287 s on 16 vCPUs (Intel Xeon).", "rev-vdW-DF2 force constants of an adsorbate by finite differences in our DFT code, 5 runs (152 atoms): 1,439 to 2,836 s each on 16 vCPUs (AMD EPYC, Intel Xeon)."]}